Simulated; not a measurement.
{"title": "P(SiH₃)₃(g) → P(SiH₃)₂* + SiH₃*, at two bonded surface atoms (bare Si and bare Si) on otherwise H-covered Si(110)", "sort": "dissociative adsorption", "process": "epitaxy on Si from the vapour, or its doping, pretreatment or contamination", "equation": "P(SiH₃)₃(g) → P(SiH₃)₂* + SiH₃*", "surface": "H-covered Si(110): unreconstructed. Each dangling bond bears H, except at the reacting site. The site is two bonded surface atoms (Si and Si), which are bare. What it costs to uncover a site isn't counted. In the equation, * marks a group on the surface.", "molecules": ["trisilylphosphine"], "series": [{"series": "dissociative adsorption, as the reaction changes (crystal: Si; face: (110); cover of the other sites: H; at two bonded surface atoms (bare Si and bare Si))", "what_changes": "the reaction", "here": "P(SiH₃)₃(g) → P(SiH₃)₂* + SiH₃*"}, {"series": "dissociative adsorption, as the face changes (reaction: P(SiH₃)₃(g) → P(SiH₃)₂* + SiH₃*; crystal: Si; cover of the other sites: H)", "what_changes": "the face", "here": "(110), at two bonded surface atoms (bare Si and bare Si)"}, {"series": "dissociative adsorption, as the crystal changes (reaction: P(SiH₃)₃(g) → P(SiH₃)₂* + SiH₃*; face: (110); cover of the other sites: H; site: two bonded surface atoms)", "what_changes": "the crystal", "here": "Si, at two bonded surface atoms (bare Si and bare Si)"}], "method": {"slab": "The slab has 5 atomic layers, and was built at the bulk's r²SCAN+rVV10 lattice constants. Its lowest layer is held, as is the underside's ending of H. The top's reconstruction and cover were chosen, and weren't tested against others. For this record DFT relaxed all but the 24 held atoms of the slab's 82 (Si₆₀H₂₂), in a periodic cell of 11.53 by 10.87 Å at 90° (1.25 nm²) that is 27.5 Å high.", "dft": "Plane-wave PAW DFT in our DFT code, with a cutoff of 510 eV (around which the plane waves fade out), a 2×2 mesh of k-points shifted from Γ by 0.5 and 0.5 of a step, Gaussian smearing of 0.02 eV and a dipole correction. Each gas is one molecule in a box, at the same cutoff. Structures were converged on r²SCAN+rVV10's own forces, to 0.03 eV/Å unless a doubt says otherwise, by our optimiser, in which a learned potential only chooses the next point. Each energy is then a single point with a search for lower electronic states, magnetic ones included. The values in HSE06-D3(BJ), rev-vdW-DF2 and RPBE are such single points on r²SCAN+rVV10's structures, and not those methods' own minima or saddles. RPBE has no dispersion term, so can put a state that dispersion binds, as it does a large adsorbed molecule, far too high.", "search": "Paths were searched with the potential PET-MAD (PET-MAD-S 1.6, learned from r²SCAN without spin), with D3(BJ) added. From 2 choices of reacting atoms it relaxed 105 poses with the bonds half made, tried to climb from 15 of them to saddles, and drove the bonds from 10 other starts, and found 18 paths, repeats included. 3 of the lowest paths were then tried in DFT. The record gives one that runs downhill from the gas if there is one, and otherwise the lowest, preferring those without side reactions. Each saddle has a negative curvature in DFT, and was followed down on both sides. A lower path, or another reaction altogether, may exist. Any barrier between the gas and the path's start wasn't searched for in DFT.", "clusters": "A value “on a cluster” is the slab's in HSE06-D3(BJ), plus the named method's less HSE06-D3(BJ)'s on H21PSi9, which is cut from each structure around the reacting atoms, with H on its 10 cut bonds. A gas is its own cluster. Those runs are our DFT code's, all-electron and scalar-relativistic, with the functionals in x2c-TZVPPall with added diffuse functions, and with no counterpoise correction. CCSD(T) is on restricted Hartree–Fock orbitals, with a frozen core and frozen natural orbitals, in x2c-TZVPPall, and MP2 adds the step to x2c-QZVPPall with diffuse functions, without extrapolating. Whatever the cluster leaves out, such as most of a molecule's binding by dispersion, stays the hybrid's. As a test of the cut, the change from r²SCAN+rVV10 to HSE06-D3(BJ) in the barrier differs by 0.05 eV between cluster and slab, or 45% of that value.", "zero_point_terms": "They are harmonic, from the vibrations of 13 atoms at and around the reacting bonds, with all the others held. Each is for r²SCAN+rVV10's own states, and needn't suit a method whose value is between others. None is given for a value whose free molecule isn't wholly among those atoms.", "warnings": "The optimiser's points go through the program's interface for dynamics, which can warn of a trajectory's energy whenever the search jumps to an unrelated structure. A real change of electronic state at a given structure shows against its single point, and is then listed as a doubt."}, "known_errors": ["This sort of step missed our check against measurements. Against 3 measured activation energies of hydrides' and HCl's sticking on Si(001) and Ge(001), with zero-point terms added and the lowest of our mechanisms for each, r²SCAN+rVV10 was off by 0.33 eV on average (98% of their mean size), and too low in each. On the same structures the error was 0.26 eV (77%) in HSE06-D3(BJ), 0.21 eV (62%) in rev-vdW-DF2, 0.19 eV (57%) in RPBE. An apparent activation energy of sticking is only a rough measure of the saddle's energy from the gas.", "In 94 random steps of this kind, a second search with two to four times the tries found a path more than 0.1 eV lower, or one with no barrier, in 6, where barriers averaged 1.0 eV. Six slower ones hadn't ended, and neither search can find a mechanism that wasn't among its routes.", "On our structures, mostly of non-metals, VASP's single points repeated 133 of r²SCAN+rVV10's barriers to 0.008 eV on average (1% of their mean size), and 159 reaction energies to 0.012 eV (1%). A finer k-mesh moved such values by under 0.01 eV on average (under 1%), and by 0.17 eV at most.", "Energies are electronic ones, extrapolated to no smearing, with no zero-point, thermal or entropy terms and no spin–orbit coupling. They hold for this slab and coverage, and the slab's size wasn't varied for this case."], "reacting_bonds": {"site_and_mechanism": "P(SiH₃)₂ goes to a surface Si atom and SiH₃ to the other", "bonds_to_form": ["P83–Si5", "Si84–Si2"], "bonds_to_break": ["P83–Si84"]}, "outcome": "One saddle was found on the path.", "values": [{"quantity": "barrier", "definition": "The energy of the saddle less that of the path's start.", "eV": {"r²SCAN+rVV10": 0.1, "CCSD(T) on a cluster": 0.23, "HSE06-D3(BJ)": 0.18, "rev-vdW-DF2": 0.13, "RPBE": 0.08, "ωB97M-V on a cluster": 0.29}, "agreement": "The slab's 3 methods with dispersion span 0.08 eV.", "zero_point_term_to_add_eV": {"r²SCAN+rVV10": -0.02}}, {"quantity": "saddle's energy from the gas", "definition": "The energy of the saddle less that of the reactants apart. It's negative where the saddle lies below the gas's level.", "eV": {"r²SCAN+rVV10": -1.07, "CCSD(T) on a cluster": -1.07, "HSE06-D3(BJ)": -1.36, "rev-vdW-DF2": -1.0, "RPBE": 0.06, "ωB97M-V on a cluster": -1.03}, "agreement": "The slab's 3 methods with dispersion agree on the sign, and span 0.36 eV, or 34% of r²SCAN+rVV10's value. RPBE, without dispersion, has the opposite sign to r²SCAN+rVV10."}, {"quantity": "reverse barrier", "definition": "The energy of the saddle less that of the path's end.", "eV": {"r²SCAN+rVV10": 1.12, "CCSD(T) on a cluster": 1.32, "HSE06-D3(BJ)": 1.15, "rev-vdW-DF2": 1.03, "RPBE": 0.9, "ωB97M-V on a cluster": 1.3}, "agreement": "The slab's 3 methods with dispersion span 0.12 eV, or 11% of r²SCAN+rVV10's value.", "zero_point_term_to_add_eV": {"r²SCAN+rVV10": -0.03}}, {"quantity": "adsorption energy", "definition": "The energy of the path's start less that of the reactants apart. It's negative where the gas binds. In that state Si5–P83 formed already, though none of the step's bonds has parted. Only places near the reacting sites were searched.", "eV": {"r²SCAN+rVV10": -1.17, "CCSD(T) on a cluster": -1.3, "HSE06-D3(BJ)": -1.54, "rev-vdW-DF2": -1.12, "RPBE": -0.02, "ωB97M-V on a cluster": -1.33}, "agreement": "The slab's 3 methods with dispersion agree on the sign, and span 0.42 eV, or 36% of r²SCAN+rVV10's value."}, {"quantity": "reaction energy", "definition": "The energy of the path's end less that of the reactants apart. It's negative where the step releases energy. The product is the minimum in which this path ends, and may not be the lowest.", "eV": {"r²SCAN+rVV10": -2.18, "CCSD(T) on a cluster": -2.39, "HSE06-D3(BJ)": -2.51, "rev-vdW-DF2": -2.02, "RPBE": -0.84, "ωB97M-V on a cluster": -2.33}, "agreement": "The slab's 3 methods with dispersion agree on the sign, and span 0.49 eV, or 22% of r²SCAN+rVV10's value. RPBE, without dispersion, has the same sign as r²SCAN+rVV10."}, {"quantity": "reaction energy to the lowest product found", "definition": "The same equation's energy, to the lowest product of a separate search over sites and conformers, which a learned potential proposed and DFT relaxed. No path to that product was calculated. This case's series take this value. Its route or site, before it relaxed: P(SiH₃)₂ goes to a surface Si atom and SiH₃ to the other. In it Si2 is bonded to P83, Si5, Si4 and Si14; Si5 is bonded to Si2, Si3, Si17 and Si84; P83 is bonded to Si88, Si92 and Si2; Si84 is bonded to H87, H85, H86 and Si5.", "eV": {"r²SCAN+rVV10": -2.39, "HSE06-D3(BJ)": -2.75, "rev-vdW-DF2": -2.22, "RPBE": -0.98}, "agreement": "The slab's 3 methods with dispersion agree on the sign, and span 0.53 eV, or 22% of r²SCAN+rVV10's value. RPBE, without dispersion, has the same sign as r²SCAN+rVV10."}], "rate_constants": {"about": "log₁₀ of rates in s⁻¹ over one saddle at one site, by harmonic transition-state theory. Each takes its method's energies, and r²SCAN+rVV10's quantum vibrations of the atoms that the zero-point terms cover, with those under 50 cm⁻¹ raised to that. The spread is that of the methods with dispersion. It isn't the whole error, since tunnelling, other paths, anharmonic motion and the other atoms' entropy are left out. None is given where a barrier is too low for the theory, or from a molecule that the method binds by under 3kT. They haven't been checked against measurements, and aren't rates of growth or etching.", "tables": [{"of": "From the path's start over the saddle. The molecule can desorb instead, so this doesn't rank gases by how readily they react.", "rates": [{"celsius": 400, "log10_per_second": {"r²SCAN+rVV10": 12.1, "CCSD(T) on a cluster": 11.1, "HSE06-D3(BJ)": 11.5, "rev-vdW-DF2": 11.9, "RPBE": null, "ωB97M-V on a cluster": 10.6}, "spread_in_decades": 1.5}, {"celsius": 600, "log10_per_second": {"r²SCAN+rVV10": 12.2, "CCSD(T) on a cluster": 11.5, "HSE06-D3(BJ)": 11.8, "rev-vdW-DF2": 12.1, "RPBE": null, "ωB97M-V on a cluster": 11.1}, "spread_in_decades": 1.1}, {"celsius": 800, "log10_per_second": {"r²SCAN+rVV10": 12.3, "CCSD(T) on a cluster": 11.7, "HSE06-D3(BJ)": 11.9, "rev-vdW-DF2": 12.2, "RPBE": null, "ωB97M-V on a cluster": 11.4}, "spread_in_decades": 0.9}, {"celsius": 1000, "log10_per_second": {"r²SCAN+rVV10": 12.4, "CCSD(T) on a cluster": 11.9, "HSE06-D3(BJ)": 12.1, "rev-vdW-DF2": 12.3, "RPBE": null, "ωB97M-V on a cluster": 11.6}, "spread_in_decades": 0.8}]}, {"of": "Backwards from the path's end over the saddle.", "rates": [{"celsius": 400, "log10_per_second": {"r²SCAN+rVV10": 4.6, "CCSD(T) on a cluster": 3.1, "HSE06-D3(BJ)": 4.3, "rev-vdW-DF2": 5.3, "RPBE": 6.2, "ωB97M-V on a cluster": 3.2}, "spread_in_decades": 2.2}, {"celsius": 600, "log10_per_second": {"r²SCAN+rVV10": 6.5, "CCSD(T) on a cluster": 5.3, "HSE06-D3(BJ)": 6.2, "rev-vdW-DF2": 7.0, "RPBE": 7.7, "ωB97M-V on a cluster": 5.4}, "spread_in_decades": 1.7}, {"celsius": 800, "log10_per_second": {"r²SCAN+rVV10": 7.7, "CCSD(T) on a cluster": 6.7, "HSE06-D3(BJ)": 7.5, "rev-vdW-DF2": 8.1, "RPBE": 8.7, "ωB97M-V on a cluster": 6.8}, "spread_in_decades": 1.4}, {"celsius": 1000, "log10_per_second": {"r²SCAN+rVV10": 8.5, "CCSD(T) on a cluster": 7.7, "HSE06-D3(BJ)": 8.3, "rev-vdW-DF2": 8.8, "RPBE": 9.3, "ωB97M-V on a cluster": 7.8}, "spread_in_decades": 1.1}]}]}, "states": {"about": "All of these are r²SCAN+rVV10's, unless a key names another method. An atom's number is its place in the cell, and a bonded neighbour is any atom within about 1.3 times the sum of the covalent radii, which at a saddle can be a mere contact. Energies count from the surface before the step, with any arriving gas far away. An imaginary wavenumber is from DFT's curvature along a direction that the optimiser's model gave, so its size is a lower limit. Stiff vibrations are the harmonic ones above 1300 cm⁻¹, of the atoms around the reacting bonds alone. Bader's charges are left out where their basins were doubtful, and on a slab with covalent bonds between like atoms, where their signs can mislead. Löwdin's are on another scale, and are too positive by the electrons that their orbitals miss, as their mean shows. A slab's gap and edges are those of the whole thin slab at its k-points, surface states and underside included, so they aren't the material's own. Those points omit Γ, so they can overstate even the slab's gap, and serve only to compare states. Where a molecule has no bound empty level, its LUMO is a state of its box. The dipole is the whole cell's, and is positive where its positive end is on top.", "in_order": [{"state": "the surface before the step", "is": "a minimum", "bonded_neighbours_Å": {"Si2": "Si5 2.28, Si4 2.37, Si14 2.41", "Si5": "Si2 2.28, Si17 2.32, Si3 2.34"}, "loewdin_charges_e": {"Si2": -0.14, "Si5": 0.22, "mean of all atoms": 0.04}, "gap_eV": {"r²SCAN+rVV10": 1.0, "HSE06-D3(BJ)": 1.41}, "band_edges_from_the_vacuum_eV": {"r²SCAN+rVV10": {"highest_filled": -5.14, "lowest_empty": -4.15}, "HSE06-D3(BJ)": {"highest_filled": -5.35, "lowest_empty": -3.94}}, "dipole_e_Å": -0.07}, {"state": "the arriving gas", "is": "a molecule of Si₃PH₉", "lengths_Å": {"P83–Si84": 2.25}, "stiff_vibrations_per_cm": [2203, 2218, 2226], "bonded_neighbours_Å": {"P83": "Si84 2.25, Si92 2.25, Si88 2.25", "Si84": "H87 1.48, H85 1.48, H86 1.49, P83 2.25"}, "loewdin_charges_e": {"P83": -0.25, "Si84": 0.53, "mean of all atoms": 0.05}, "homo_lumo_gap_eV": {"r²SCAN+rVV10": 5.89, "HSE06-D3(BJ)": 6.32}}, {"state": "the path's start", "is": "a minimum", "energy_eV": -1.17, "lengths_Å": {"P83–Si5": 2.38, "Si84–Si2": 3.34, "P83–Si84": 2.29}, "stiff_vibrations_per_cm": [2153, 2247, 2280], "bonded_neighbours_Å": {"Si2": "Si5 2.34, Si14 2.36, Si4 2.36", "Si5": "Si2 2.34, Si3 2.36, Si17 2.37, P83 2.38", "P83": "Si88 2.27, Si92 2.28, Si84 2.29, Si5 2.38", "Si84": "H85 1.47, H87 1.48, H86 1.49, P83 2.29"}, "loewdin_charges_e": {"Si2": -0.26, "Si5": 0.15, "P83": -0.05, "Si84": 0.52, "mean of all atoms": 0.04}, "gap_eV": {"r²SCAN+rVV10": 1.68, "HSE06-D3(BJ)": 2.1}, "dipole_e_Å": 0.53}, {"state": "the saddle", "is": "a saddle", "energy_eV": -1.07, "lengths_Å": {"P83–Si5": 2.32, "Si84–Si2": 2.71, "P83–Si84": 2.43}, "angles_deg": {"Si84–P83–Si5": 99, "P83–Si84–Si2": 76}, "imaginary_wavenumber_per_cm": 115, "stiff_vibrations_per_cm": [2005, 2127, 2191], "bonded_neighbours_Å": {"Si2": "Si5 2.33, Si14 2.36, Si4 2.36, Si84 2.71", "Si5": "P83 2.32, Si2 2.33, Si17 2.35, Si3 2.35", "P83": "Si88 2.26, Si92 2.27, Si5 2.32, Si84 2.43", "Si84": "H85 1.49, H87 1.49, H86 1.52, P83 2.43, Si2 2.71"}, "loewdin_charges_e": {"Si2": -0.14, "Si5": 0.12, "P83": -0.07, "Si84": 0.45, "mean of all atoms": 0.04}, "gap_eV": {"r²SCAN+rVV10": 1.78, "HSE06-D3(BJ)": 2.2}, "dipole_e_Å": 0.19}, {"state": "the path's end", "is": "a minimum", "energy_eV": -2.18, "lengths_Å": {"P83–Si5": 2.29, "Si84–Si2": 2.37, "P83–Si84": 3.5}, "stiff_vibrations_per_cm": [2204, 2219, 2234], "bonded_neighbours_Å": {"Si2": "Si4 2.35, Si5 2.36, Si14 2.36, Si84 2.37", "Si5": "P83 2.29, Si3 2.36, Si2 2.36, Si17 2.38", "P83": "Si88 2.24, Si92 2.24, Si5 2.29", "Si84": "H87 1.48, H85 1.48, H86 1.49, Si2 2.37"}, "loewdin_charges_e": {"Si2": -0.01, "Si5": 0.14, "P83": -0.25, "Si84": 0.4, "mean of all atoms": 0.04}, "gap_eV": {"r²SCAN+rVV10": 2.03, "HSE06-D3(BJ)": 2.47}, "dipole_e_Å": -0.05}]}, "structures": {"about": "Positions in Å of the reacting groups and the atoms that hold them, with the vacuum along +z. The slab is periodic in its plane, so two bonded atoms may be printed a cell apart. The minima and saddles are r²SCAN+rVV10's.", "the path's start": "Si2 3.80 1.13 15.13; Si3 7.70 1.34 14.83; Si4 2.01 2.65 14.86; Si5 5.65 2.52 14.79; Si14 3.84 0.05 13.03; Si17 5.77 4.10 13.03; P83 5.80 3.18 17.08; Si84 5.13 1.29 18.19; H85 5.68 0.07 17.58; H86 5.80 1.50 19.51; H87 3.68 1.31 18.42; Si88 4.50 4.63 18.26; H89 5.09 5.98 18.19; H90 3.10 4.58 17.79; H91 4.59 4.11 19.65; Si92 7.73 3.52 18.24; H93 8.44 4.73 17.76; H94 7.29 3.72 19.64; H95 8.55 2.30 18.13", "the saddle": "Si2 3.86 1.23 15.03; Si3 7.70 1.34 14.83; Si4 2.00 2.67 14.86; Si5 5.72 2.62 14.80; Si14 3.83 0.00 13.02; Si17 5.77 4.13 13.00; P83 5.52 3.03 17.07; Si84 4.26 1.06 17.71; H85 5.07 -0.18 17.61; H86 4.53 1.50 19.13; H87 2.78 0.86 17.82; Si88 4.55 4.73 18.21; H89 5.26 6.00 17.95; H90 3.10 4.81 17.92; H91 4.77 4.32 19.62; Si92 7.39 2.99 18.35; H93 7.99 4.35 18.39; H94 6.93 2.59 19.70; H95 8.35 2.00 17.82", "the path's end": "Si2 3.89 1.35 14.94; Si3 7.69 1.37 14.87; Si4 1.96 2.71 14.89; Si5 5.79 2.75 14.99; Si14 3.85 -0.01 13.01; Si17 5.78 4.11 13.04; P83 5.71 3.32 17.20; Si84 3.98 0.28 17.05; H85 5.39 0.21 17.52; H86 3.17 1.06 18.02; H87 3.45 -1.10 17.01; Si88 5.07 5.28 18.08; H89 5.63 6.52 17.49; H90 3.59 5.37 18.16; H91 5.61 5.15 19.46; Si92 7.71 3.29 18.21; H93 8.53 4.51 18.04; H94 7.38 3.14 19.65; H95 8.48 2.10 17.78"}, "run_times": ["relaxations with the learned potential PET-MAD and D3(BJ) (82 atoms): 29 s on 8 vCPUs (AMD EPYC).", "search for the step's paths with the learned potential PET-MAD and D3(BJ) (95 atoms): 3,131 s on 16 vCPUs (AMD EPYC).", "r²SCAN+rVV10 relaxation in our DFT code, with the learned potential PET-MAD choosing the steps, 6 runs (82 to 95 atoms): 34 to 103 s each on 16 vCPUs (AMD EPYC, Intel Xeon).", "r²SCAN+rVV10 single point in our DFT code, with a search for lower electronic states, 9 runs (82 to 95 atoms): 56 to 144 s each on 16 vCPUs (AMD EPYC, AMD EPYC 9755).", "r²SCAN+rVV10 relaxation of a molecule in our DFT code, with the learned potential PET-MAD choosing the steps (13 atoms): 33 s on 8 vCPUs (AMD EPYC).", "r²SCAN+rVV10 single point of a molecule in our DFT code, with a search for lower electronic states (13 atoms): 25 s on 8 vCPUs (AMD EPYC).", "r²SCAN+rVV10 search for saddles and their ends in our DFT code, with the learned potential PET-MAD choosing the steps (95 atoms): 744 s on 16 vCPUs (AMD EPYC).", "search for the lowest product with the learned potential PET-MAD and D3(BJ) (95 atoms): 259 s on 16 vCPUs (AMD EPYC).", "rev-vdW-DF2 single point in our DFT code, with a search for lower electronic states, 2 runs (82 to 95 atoms): 45 to 85 s each on 16 vCPUs (AMD EPYC, AMD EPYC 9755).", "RPBE single point in our DFT code, with a search for lower electronic states, 2 runs (82 to 95 atoms): 38 to 62 s each on 16 vCPUs (AMD EPYC, AMD EPYC 9755).", "HSE06-D3(BJ) single point in our DFT code, with a search for lower electronic states (95 atoms): 22 s on one H100.", "ωB97M-V single point in our DFT code, with a search for lower electronic states (95 atoms): 36 s on one H100.", "rev-vdW-DF2 single point of a molecule in our DFT code, with a search for lower electronic states (13 atoms): 19 s on 8 vCPUs (AMD EPYC).", "RPBE single point of a molecule in our DFT code, with a search for lower electronic states (13 atoms): 13 s on 8 vCPUs (AMD EPYC).", "HSE06-D3(BJ) single point of a molecule in our DFT code, with a search for lower electronic states (13 atoms): 27 s on 8 vCPUs (AMD EPYC).", "HSE06-D3(BJ) single point in our DFT code, with a search for lower electronic states (82 atoms): 13 s on one H200.", "rev-vdW-DF2 single points on 3 structures in our DFT code, with a search for lower electronic states (95 atoms): 180 s on 16 vCPUs (AMD EPYC).", "RPBE single points on 3 structures in our DFT code, with a search for lower electronic states (95 atoms): 178 s on 16 vCPUs (AMD EPYC).", "HSE06-D3(BJ) single points on 3 structures in our DFT code, with a search for lower electronic states (95 atoms): 52 s on one H200.", "r²SCAN+rVV10 force constants by finite differences in our DFT code, 4 runs (82 to 95 atoms): 258 to 854 s each on 16 vCPUs (AMD EPYC).", "r²SCAN+rVV10 force constants by finite differences in our DFT code (13 atoms): 359 s on 8 vCPUs (AMD EPYC).", "single points of a molecule or a capped cluster in HSE06-D3(BJ), ωB97M-V, r²SCAN+rVV10, in a triple-zeta basis, in our DFT code, 5 runs (13 to 31 atoms): 7 to 67 s each on 8 vCPUs (AMD EPYC).", "CCSD(T) of a molecule or a capped cluster in a triple-zeta basis, with MP2 in a quadruple-zeta one, in our DFT code (18 atoms): 57 s on 16 vCPUs (AMD EPYC).", "CCSD(T) of a molecule or a capped cluster in a triple-zeta basis, with MP2 in a quadruple-zeta one, in our DFT code (13 atoms): 51 s on 8 vCPUs (AMD EPYC).", "CCSD(T) of a molecule or a capped cluster in a triple-zeta basis, with MP2 in a quadruple-zeta one, in our DFT code, 3 runs (31 atoms): 270 to 502 s each on 32 vCPUs (AMD EPYC, Intel Xeon)."]}